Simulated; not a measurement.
{"formula": "CaCrP2O7", "space_group": "P-1", "property": "magnetic ground state among collinear orders", "method": {"name": "r²SCAN+U (U = 1 eV on Cr)", "program": "dft", "known_error": "On oxides and halides with a U in our tests, it told rightly whether a magnet has a net moment or is an antiferromagnet in 158 of 184, missed measured ordered moments by 0.3 μB on average, and gave an order to 10 of 11 that really have none. Its competing phases and elements may have used any of our builds. Put on one zero, their energies agreed within 0.13 meV per atom in nine of ten, but about one magnetic run in fifty ended in another state."}, "notes": ["The moments are spins alone, and a site's is that within a sphere whose radius is about 0.4 of its atom's shortest bond.", "In our tests on oxides, the gap in r²SCAN with a U missed measured ones by 0.5 eV on average, and was about as often too wide as too narrow."], "caution": "Some of these results are doubtful; see the notes after them.", "values": {"magnetic_order": "antiferromagnetic", "kind_of_order_is_decided_in_this_method": true, "net_moment_μB_per_formula_unit": 0.0, "site_moments_μB": {"Cr": [3.1, -3.1]}, "list_of_orders": [{"order": "the ground state's order (spins opposed in all of the Cr–Cr pairs at 3.76 Å, all at 5.14 Å, none at 5.21 Å and none at 5.42 Å)", "energy_meV_per_magnetic_atom": -14.7}, {"order": "spins opposed in all of the Cr–Cr pairs at 3.76 Å, none at 5.14 Å, none at 5.21 Å and none at 5.42 Å", "energy_meV_per_magnetic_atom": -14.7}, {"order": "spins opposed in all of the Cr–Cr pairs at 3.76 Å, all at 5.14 Å, all at 5.21 Å and none at 5.42 Å", "energy_meV_per_magnetic_atom": -14.6}, {"order": "spins opposed in all of the Cr–Cr pairs at 3.76 Å, all at 5.14 Å, none at 5.21 Å and all at 5.42 Å", "energy_meV_per_magnetic_atom": -14.4}, {"order": "parallel spins", "energy_meV_per_magnetic_atom": 0}]}, "structure": {"cell": {"a": 5.913, "b": 6.526, "c": 7.538, "alpha": 81.3, "beta": 87.25, "gamma": 69.09}, "sites": [["Ca", "2i", 0.1953, 0.3244, 0.3355], ["Cr", "2i", 0.216, 0.8787, 0.8302], ["P", "2i", 0.2677, 0.7851, 0.3949], ["P", "2i", 0.3385, 0.3407, 0.8795], ["O", "2i", 0.114, 0.0084, 0.2898], ["O", "2i", 0.1228, 0.641, 0.4631], ["O", "2i", 0.1597, 0.5794, 0.8583], ["O", "2i", 0.2335, 0.1851, 0.8172], ["O", "2i", 0.4383, 0.647, 0.2475], ["O", "2i", 0.4181, 0.8176, 0.5365], ["O", "2i", 0.4424, 0.2676, 0.0703]], "relaxed_in": "r²SCAN+U (U = 1 eV on Cr)", "starting_structure": "a calculated one from the Alexandria database"}, "ground_state": {"method": "r²SCAN+U", "program": "dft", "energy_above_hull_meV_per_atom": 15}, "notes_on_the_results": {"notes": ["By their coarse meshes of k-points, the list's energies can be several meV off.", "Spins are opposed in all of the Cr–Cr pairs at 3.65 Å and in all at 5.12 Å. The spins form (011) layers 2.1 to 2.9 Å apart, two up and two down.", "This is the lowest state found from 16 collinear starts. The list's distances and energies, per Cr, are from rougher runs with fewer k-points, on the structure relaxed from parallel spins. With the two compared states relaxed and with the full k-points, this state lies 17.7 meV per Cr below parallel spins. The list leaves out further states, from −14.3 up.", "The electrons with a U may settle in several states, and this is the lowest that a search found in this cell."]}}